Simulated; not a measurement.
{"formula": "CsSCN", "space_group": "Pnma", "property": "relaxed structure and ground state", "method": {"name": "RPBE", "program": "dft", "in_general": "The crystal is relaxed with density functional theory in a plane-wave PAW code, using RPBE, a GGA functional, with spin. DFT starts from a learned potential's guess (PET-MAD or PET-OMat) where that lies near the starting structure, and from the starting structure too where the guess goes far. A few collinear magnetic orders are tried wherever a moment survives, and the relaxation keeps the starting symmetry unless such an order lowers it. All this is at 0 K, for perfectly ordered crystals, without zero-point energy, spin–orbit coupling, a Hubbard U or long-range dispersion forces."}, "values": {"volume_Å3_per_atom": 37.12, "density_g_per_cm3": 2.14, "formation_energy_eV_per_atom": -0.457, "band_gap_eV": 4.0, "least_direct_gap_eV": 4.0, "magnetic_order": "none"}, "structure": {"cell": {"a": 8.632, "b": 7.603, "c": 9.051}, "sites": [["Cs", "4c", 0.2583, 0.25, 0.0607], ["C", "4c", 0.2889, 0.25, 0.4979], ["N", "4c", 0.3843, 0.25, 0.4029], ["S", "4c", 0.1556, 0.25, 0.6291]], "relaxed_in": "RPBE", "starting_structure": "a calculated one from the Materials Project", "before_relaxation": {"space_group": "Pnma", "cell": {"a": 8.129, "b": 6.44, "c": 8.51}, "sites": [["Cs", "4c", 0.1805, 0.25, 0.1048], ["C", "4c", 0.1735, 0.25, 0.5589], ["N", "4c", 0.285, 0.25, 0.4678], ["S", "4c", 0.0241, 0.25, 0.6874]]}}, "notes_on_the_results": {"notes": ["Relaxed CsSCN: space group Pnma, 16 atoms in the primitive cell, 37.12 Å³ per atom, 2.14 g/cm³", "Neighbours: Cs has 2 N at 3.25 and 3.28 Å (104° apart), 4 S (1 at 3.84, 2 at 3.92 and 1 at 4.01 Å) and 3 C (2 at 3.87 and 1 at 3.97 Å) [1 more C at 4.09 Å]. C has 1 N at 1.19 Å, 1 S at 1.65 Å (N–C–S 180°) and 3 Cs (2 at 3.87 and 1 at 3.97 Å). N has 1 C at 1.19 Å and 2 Cs at 3.25 and 3.28 Å. S has 1 C at 1.65 Å and 4 Cs (1 at 3.84, 2 at 3.92 and 1 at 4.01 Å).", "DFT ends in this structure from a learned potential's guess, which lay near the starting structure.", "Formation energy: −0.457 eV per atom, from bcc Cs (space group Im-3m), graphite (space group P6_3/mmc), N₂ molecules and orthorhombic S₈ (space group Fddd).", "Magnetism: no moments survive from a start with parallel spins.", "Band gap (RPBE): 4.00 eV, direct, at Γ."]}, "run_times": {"this_calculation": ["RPBE single point (16 atoms, 24 k-points, spin-polarised): 13 s on 4 vCPUs (Intel Xeon).", "RPBE relaxation, 2 runs (16 atoms): 14 s (3×3×3 k-mesh, 3 steps) and 26 s (24 k-points, 11 steps) on 4 vCPUs (Intel Xeon).", "RPBE relaxation (16 atoms, 72 k-points, 2 steps): 6 s on 16 vCPUs (AMD EPYC).", "RPBE single point with band energies (16 atoms, 3×3×3 k-mesh, bands at 42 k-points): 9 s on 16 vCPUs (Intel Xeon).", "RPBE single point with band energies (16 atoms, 3×3×3 k-mesh, bands at 4 k-points): 7 s on 4 vCPUs (Intel Xeon).", "Together these used 8.0 vCPU-minutes."]}}